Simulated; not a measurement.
{"formula": "CaRh2P2", "space_group": "I4/mmm", "property": "electron–phonon coupling and superconductivity", "method": {"name": "Harmonic phonons and their coupling to the electrons by linear response in r²SCAN, without spin–orbit coupling, and then the isotropic Eliashberg equations, with an assumed μ* of 0.13, the conventional value (arXiv:cond-mat/9604124), which we take at the phonons' root mean square energy", "program": "dft", "known_error": "In our tests on 39 superconductors it gave 0.3 to 5.5 times the measured transition temperature, and typically 1.3 times, on 20 its λ was typically 1.5 times the value inferred from experiment, and a few metals that hardly superconduct, or don't, got transitions of up to 12 K."}, "notes": ["The mesh of phonons stands for a supercell 11 Å wide. The electrons' smearing of 0.4 eV, with which the phonons were calculated, can hide a weak charge-density wave. For the sums over the Fermi surface, the phonons and their coupling were interpolated onto a much denser mesh.", "Spin fluctuations are left out, and if they are strong here they would lower the transition, or remove it.", "Our own script gets the gap at 0 K, which is Δ and not 2Δ, from the isotropic transition by Mitrović's fit, the coherence length from that gap, and the penetration depth from λ and the plasma energy, as means over directions for a crystal without defects.", "The remaining notes are on the crystal's structure and ground state.", "A real form can lie above another if it is made at high pressure or temperature. DFT can also misrank two forms, as r²SCAN puts rutile above anatase, and hcp Co above bcc."], "values": {"electron_phonon_coupling_lambda": 0.57, "lambda_by_the_element_that_moves": {"Ca": 0.06, "Rh": 0.27, "P": 0.24}, "three_lowest_branches_share_of_lambda_percent": 23, "most_strongly_coupled_share_of_the_zone_that_gives_half_of_lambda_percent": 27, "superconducting_temperature_K": 3.2, "superconducting_temperature_at_other_mu_star_K": {"0.10": 4.9, "0.16": 1.9}, "superconducting_temperature_anisotropic_K": 3.3, "superconducting_temperature_by_mcmillans_formula_K": 3.7, "superconducting_temperature_by_allen_and_dynes_formula_K": 3.7, "superconducting_gap_meV": 0.49, "gap_spread_percent": 61, "london_penetration_depth_nm": 84, "coherence_length_nm": 79, "sommerfeld_coefficient_with_phonon_enhancement_mJ_per_K2_per_mol_of_formula_units": 11, "states_of_both_spins_at_fermi_level_per_eV_per_atom": 0.61, "plasma_energy_eV": 3.0, "root_mean_square_fermi_speed_1e6_m_per_s": 0.29, "coupling_weighted_logarithmic_mean_phonon_energy_meV": 24, "coupling_weighted_root_mean_square_phonon_energy_meV": 29, "lambda_times_mean_square_phonon_energy_meV2": 490, "phonon_energy_below_which_half_of_lambda_lies_meV": 23, "highest_phonon_energy_meV": 52}, "measured": ["The measured Sommerfeld coefficient is 10.7 mJ/K² per mole of formula units, by heat capacity, on single crystals (Berry et al., arXiv:0902.4476, 2009).", "A measured coefficient includes the enhancement of the electrons' mass by phonons and by spin fluctuations.", "Measured: Sommerfeld coefficient 2.14 mJ/(K² mol of atoms) (by heat capacity, on single crystals)."], "structure": {"cell": {"a": 4.009, "c": 9.684}, "sites": [["Ca", "2a", 0, 0, 0], ["Rh", "4d", 0, 0.5, 0.25], ["P", "4e", 0, 0, 0.3843]], "relaxed_in": "r²SCAN", "starting_structure": "a calculated one from the Materials Project"}, "ground_state": {"method": "r²SCAN", "program": "dft", "energy_above_hull_meV_per_atom": 32, "magnetic_order": "none"}, "notes_on_the_results": {"notes": ["The anisotropic transition temperature is from equations that let the gap vary over the Fermi surface, and follow the density of states away from the Fermi level. At a quarter of that temperature, the middle 90% of the states at the Fermi level have gaps of 0.33 to 0.62 meV, a spread of 61% of their mean.", "With an eighth of the points on the mesh for the Fermi surface, λ comes out 1% higher, and the transition 0.2 K higher. The density of states on the mesh for the Fermi surface is 3% below the converged one, so λ is probably about as much too low. The figure that is given for the states at the Fermi level is the converged one, and not the mesh's. The phonons' own mesh wasn't refined. At q = (0.5, 0, 0.5) in the reciprocal axes of the cell that is given, where a distortion would double the primitive cell, the phonons are merely interpolated, so an instability there could be missed.", "The remaining notes are on the crystal's structure and ground state.", "The crystal lies 32 meV per atom above another structure of this formula, one built by analogy with a form of CaIr₂P₂, in space group P3_221."]}, "run_times": {"this_property": ["r²SCAN single point, 2 runs (5 atoms): 6 s (128 k-points) and 13 s (1,125 k-points) on 4 vCPUs (Intel Xeon).", "r²SCAN relaxation (5 atoms, 512 k-points, 4 steps): 14 s on 4 vCPUs (Intel Xeon).", "r²SCAN DFPT electron–phonon coupling with its ground state, Boltzmann resistivity and Eliashberg equations (5 atoms, 432 k-points, 16-point q-mesh, 8,192-point fine k- and q-mesh): 58 min on 16 vCPUs (Intel Xeon).", "Together these used 15 vCPU-hours."]}}